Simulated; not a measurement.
{"formula": "Mg5Zn4Sn", "space_group": "P4/mmm", "property": "Mössbauer parameters", "of": {"nucleus": "119Sn"}, "method": {"name": "r²SCAN", "program": "dft", "known_error": "In our tests its isomer shifts missed 27 measured ones by 0.12 mm/s on average, and its splittings were typically a quarter off, and too large for tin(II)."}, "notes": ["The parameters are for atoms at rest. Velocities are for the γ ray of 23.87 keV. The splitting has the sign of eQVzz, for the excited level's tabulated quadrupole moment Q of −132 mb (Stone, IAEA, INDC(NDS)-0833, 2021).", "The isomer shift is against CaSnO₃ or SnO₂, from the density at the nucleus by a straight line that is fitted to the measured shifts of 27 sites. How well it ranks similar crystals hasn't been tested.", "Spin–orbit coupling is left out, which can move the gradients at and beside Sn. In our tests it moved some heavy elements' by next to nothing, and Bi's in Bi₂Se₃ by over half."], "values": {"sites": {"Sn": {"isomer_shift_mm_per_s": 2.51, "quadrupole_splitting_mm_per_s": 0.48, "Vzz_1e21_V_per_m2": -5.74, "asymmetry": 0, "Vzz_axis": "along c"}}}, "structure": {"cell": {"a": 3.231, "c": 17.863}, "sites": [["Mg", "1a", 0, 0, 0], ["Mg", "2g", 0, 0, 0.1854], ["Mg", "2g", 0, 0, 0.3731], ["Zn", "2h", 0.5, 0.5, 0.0928], ["Zn", "2h", 0.5, 0.5, 0.2791], ["Sn", "1d", 0.5, 0.5, 0.5]], "relaxed_in": "r²SCAN", "starting_structure": "a calculated one from the Alexandria database"}, "ground_state": {"method": "r²SCAN", "program": "dft", "energy_above_hull_meV_per_atom": 116, "magnetic_order": "none"}, "notes_on_the_results": {"notes": ["At Sn, a coarser mesh of k-points changes the quadrupole splitting by 0.06 mm/s.", "By Löwdin's projections, Sn's valence shell holds 1.74 s and 3.33 p electrons, of which the p orbital along the axis of Vzz holds 1.35 electrons, and the two across it 0.99 each on average. These counts move charge from anions to cations, so they compare only between sites with like neighbours, and to about 0.03 electron. In our tests such counts followed large changes of a gradient, but not always those of about 10%. In a few test crystals an s electron was worth about +3.6 mm/s of shift, and a p electron −0.4."]}, "run_times": {"this_property": ["r²SCAN single point with electric field gradients (10 atoms, 2,028 k-points): 21 s on 16 vCPUs (Intel Xeon).", "r²SCAN single point with electric field gradients (10 atoms, 1,024 k-points): 39 s on 4 vCPUs (AMD EPYC).", "r²SCAN single point (10 atoms, 484 k-points): 27 s on 4 vCPUs (AMD EPYC).", "Together these used 10 vCPU-minutes."]}}